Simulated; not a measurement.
{"material": "amorphous SiO₂/largely crystalline HfO₂ with an oxide layer of 75% Y and 25% Nb", "family": "dipole layers between amorphous silica and largely crystalline hafnia", "design": {"dopant": "Nb", "codopant": "Y", "share": 75}, "added_cations_1e14_per_cm2": {"Nb": 1.81, "Y": 5.44}, "method": "Learned potentials made this structure. NEP89 quenched the two films, and PET-MAD relaxed them, and then, with every mass set to 25 u, melted the middle of the stack at 5000 K, held it at 3200 K for 4.5 ps, cooled it to 1400 K in 9 ps and then to 100 K, and relaxed it. r²SCAN at 500 eV (PAW, Γ point, dipole correction) then relaxed it for up to 12 steps, towards 0.12 eV/Å. Atoms tagged 0 stayed where the potentials put them, and those tagged 2 moved as one body. The undoped stacks' and crystalline oxides' values were calculated beforehand in the DFT code, with the same PAW files. A threshold shift is the vacuum step of a blank, which is the same stack with a layer of HfO₂, less this stack's.", "check_against_measurements": "This method missed its check: for six elements, differences between mean shifts were 0.32 V off, where 0.25 was allowed and predicting no change gives 0.44. That supports a large change's direction, and not its size. The other quantities are unchecked. No measured shift was compared for Nb. Measured with Y alone, in other stacks: −0.14 V for 0.1 nm of its oxide, and −0.22 V for 0.7 nm (Zheng et al., IEEE Transactions on Electron Devices, 2022).", "limits": "There is no silicon channel, gate metal or fixed charge, and the layer was put at the interface by hand. The potentials have no explicit long-range electrostatics. PET-MAD's energies favour large dipoles more than r²SCAN's do, so it probably exaggerates differences between layers. The slab's free faces can set its gap. The melt's height is fixed by an assumed volume for each oxide, which the added thickness mostly repeats.", "note": "This is one small glass. Its step scatters from glass to glass by 0.6 to 1.2 V, depending on the layer, so only the mean of many is a prediction. A state's shares are as the DFT code divides it among the atoms, and another division would give other shares.", "zero_of_the_shifts": "The blank only adds HfO₂ to HfO₂, which should shift nothing, yet its vacuum step lies 0.26 ± 0.05 V from that of the stack with no layer, for an unknown cause. So the zero of these shifts is unsure by about that much, and those from the blank were mostly more negative than the measured ones.", "threshold_shift_of_all_cells_V": {"mean": -0.374, "standard_error": 0.071, "cells": 128, "mean_from_the_stack_with_no_layer": -0.109}, "r2SCAN": {"vacuum_step_hafnia_less_silica_eV": -0.995, "slab_gap_eV": 4.011, "highest_filled_state_shares": {"O": 0.96, "Si": 0.0, "Hf": 0.04, "Nb": 0.0, "Y": 0.0}, "lowest_empty_state_shares": {"O": 0.34, "Si": 0.01, "Hf": 0.05, "Nb": 0.58, "Y": 0.02}, "threshold_shift_V": -0.295, "largest_force_left_eV_per_angstrom": 0.105, "dopants": {"Nb": {"effective_coordination_number": 4.37, "oxygen_bond_angstrom": 1.891, "share_of_its_oxygens_on_Si": 0.22, "share_of_its_oxygens_on_Hf": 0.44}, "Y": {"effective_coordination_number": 4.99, "oxygen_bond_angstrom": 2.26, "share_of_its_oxygens_on_Si": 0.36, "share_of_its_oxygens_on_Hf": 0.56}}, "Si_O_Si_bridges": 44, "oxygens_on_one_Si": 9, "O_O_bonds": 0}, "structure_from_the_learned_potentials": {"cell_angstrom": [10.5, 10.5, 30.0], "elements": "O Si O Si O O O Si Si Si Si O O O O O O O Si O O O O O O O O Si Si O O O Si Si Si Si O O O O O Si O Si Si O O Si O O O Si Si Si O O Si O O O O O O O O O O Si Si O O Si O O O Hf Hf O O O O Hf Hf O O Hf O O O Hf Hf O Hf O O O O O O Hf Hf Hf O Hf Hf O O O O O O O O O Hf Hf Hf O O O O Hf Hf O O O Hf O O Hf O Hf Hf O Hf O O O O Hf O O O O O Nb Y Y O O O Y O Y O Y Nb O O O O O O O Y O", "tags": "0001110010001000011100110010001011000011000011100001111111001111101111101221112211222212211111211122221112111111111222212222221111212121221222221111111111111111111111", "positions_angstrom": [[5.39, 8.342, 6.069], [2.246, 3.444, 6.153], [2.34, 6.485, 8.137], [3.827, 7.861, 11.328], [9.136, 5.251, 10.943], [3.385, 8.657, 12.66], [1.194, 2.421, 5.435], [0.856, 8.887, 6.651], [7.82, 4.537, 10.31], [4.861, 2.137, 6.767], [2.404, 6.354, 6.508], [0.125, 1.775, 7.76], [9.516, 9.482, 10.809], [1.341, 10.381, 6.214], [5.27, 7.155, 8.384], [6.27, 3.005, 6.779], [5.158, 4.375, 8.628], [3.232, 3.81, 10.437], [1.894, 1.363, 11.405], [1.576, 0.08, 14.754], [3.773, 2.955, 5.86], [7.704, 4.504, 8.663], [9.195, 0.046, 13.299], [1.425, 2.492, 15.801], [3.962, 6.274, 6.139], [1.108, 8.76, 8.249], [0.978, 0.184, 11.972], [6.443, 4.4, 7.632], [5.823, 9.786, 6.683], [7.312, 9.922, 6.094], [7.396, 0.47, 10.411], [1.628, 7.661, 5.913], [6.794, 7.266, 14.514], [5.915, 5.991, 12.222], [0.986, 2.712, 8.74], [5.941, 8.342, 9.24], [6.418, 5.698, 6.64], [5.719, 9.681, 8.311], [2.537, 5.031, 13.422], [0.35, 8.386, 12.979], [4.353, 1.982, 8.318], [0.433, 1.247, 6.257], [5.031, 0.62, 6.209], [8.786, 10.09, 6.646], [10.184, 9.716, 12.296], [5.061, 8.571, 10.575], [2.513, 7.841, 10.385], [1.553, 7.498, 9.15], [9.752, 8.802, 6.383], [9.444, 0.815, 5.795], [1.853, 4.984, 5.818], [2.588, 4.026, 12.059], [0.129, 5.212, 10.326], [4.513, 1.738, 12.7], [3.478, 0.999, 11.652], [1.57, 2.704, 12.285], [6.813, 1.83, 11.013], [5.47, 2.483, 10.444], [0.121, 3.906, 9.388], [8.699, 10.322, 8.262], [7.511, 8.376, 9.616], [6.608, 5.439, 10.875], [5.95, 4.954, 13.432], [0.264, 6.662, 9.629], [1.577, 1.688, 9.854], [2.088, 3.343, 7.752], [1.23, 5.12, 11.506], [8.33, 9.799, 9.757], [4.411, 3.194, 9.455], [7.893, 3.021, 10.92], [6.184, 1.462, 12.503], [5.295, 6.881, 6.783], [0.985, 7.452, 20.91], [7.796, 0.518, 24.561], [7.468, 9.268, 22.747], [7.539, 4.063, 18.504], [4.445, 3.89, 17.837], [8.971, 7.853, 20.384], [10.237, 0.523, 24.51], [4.939, 9.274, 22.551], [8.313, 5.32, 19.761], [10.198, 2.29, 20.331], [1.106, 4.018, 23.036], [2.545, 4.016, 24.563], [4.986, 7.522, 24.509], [8.942, 5.768, 24.136], [5.737, 5.257, 18.571], [7.796, 4.018, 24.565], [2.219, 2.268, 22.748], [5.102, 2.053, 20.407], [2.472, 7.08, 18.684], [8.956, 10.302, 19.619], [3.092, 1.358, 15.678], [1.518, 9.198, 18.988], [2.546, 0.517, 24.562], [6.695, 9.128, 18.378], [3.836, 9.353, 15.402], [0.818, 0.576, 20.871], [7.468, 2.269, 22.749], [3.69, 5.767, 24.137], [3.691, 9.266, 24.136], [6.356, 4.019, 23.037], [6.459, 0.474, 20.806], [5.32, 5.841, 20.457], [7.319, 9.136, 20.246], [2.218, 9.268, 22.748], [3.624, 3.076, 19.372], [6.275, 7.514, 20.903], [3.958, 8.053, 17.829], [4.105, 3.158, 15.99], [8.518, 2.473, 19.33], [3.476, 6.287, 20.103], [3.704, 0.657, 20.414], [9.188, 4.053, 17.255], [2.275, 0.643, 19.14], [1.105, 0.518, 23.037], [8.942, 2.268, 24.138], [10.237, 4.023, 24.506], [10.191, 2.275, 22.552], [5.971, 0.25, 16.445], [7.797, 7.518, 24.562], [1.106, 7.518, 23.034], [8.941, 9.268, 24.137], [2.546, 7.516, 24.56], [10.19, 9.277, 22.55], [10.19, 5.777, 22.551], [0.013, 9.19, 20.392], [8.1, 6.313, 14.774], [5.471, 6.902, 15.442], [5.397, 8.806, 16.699], [2.218, 5.766, 22.748], [10.069, 5.961, 20.375], [6.356, 7.518, 23.036], [4.446, 1.06, 14.149], [6.355, 0.517, 23.036], [0.634, 6.028, 18.636], [7.469, 5.767, 22.75], [10.237, 7.523, 24.507], [2.956, 5.286, 17.42], [3.691, 2.267, 24.138], [4.941, 2.274, 22.554], [4.986, 4.022, 24.509], [4.987, 0.519, 24.508], [4.94, 5.776, 22.552], [5.995, 3.958, 20.93], [8.472, 4.508, 15.462], [7.571, 0.773, 17.936], [0.649, 6.2, 13.609], [0.406, 4.079, 20.827], [6.048, 2.494, 18.521], [6.851, 4.246, 16.441], [4.287, 4.972, 14.733], [4.373, 6.387, 11.769], [10.246, 1.49, 14.739], [1.933, 7.339, 14.969], [0.916, 4.188, 17.22], [2.454, 8.947, 14.288], [8.61, 3.062, 14.35], [3.263, 0.712, 17.466], [0.922, 2.192, 18.758], [8.659, 0.877, 16.063], [10.425, 5.012, 15.269], [6.99, 8.783, 15.065], [6.564, 7.351, 12.883], [7.069, 0.412, 14.584], [4.015, 3.28, 12.794]]}, "structure_after_r2SCAN": {"cell_angstrom": [10.5, 10.5, 30.0], "elements": "O Si O Si O O O Si Si Si Si O O O O O O O Si O O O O O O O O Si Si O O O Si Si Si Si O O O O O Si O Si Si O O Si O O O Si Si Si O O Si O O O O O O O O O O Si Si O O Si O O O Hf Hf O O O O Hf Hf O O Hf O O O Hf Hf O Hf O O O O O O Hf Hf Hf O Hf Hf O O O O O O O O O Hf Hf Hf O O O O Hf Hf O O O Hf O O Hf O Hf Hf O Hf O O O O Hf O O O O O Nb Y Y O O O Y O Y O Y Nb O O O O O O O Y O", "tags": "0001110010001000011100110010001011000011000011100001111111001111101111101221112211222212211111211122221112111111111222212222221111212121221222221111111111111111111111", "positions_angstrom": [[5.39, 8.342, 6.069], [2.246, 3.444, 6.153], [2.34, 6.485, 8.137], [3.85, 7.81, 11.294], [9.142, 5.24, 10.942], [3.424, 8.545, 12.656], [1.194, 2.421, 5.435], [0.856, 8.887, 6.651], [7.85, 4.49, 10.302], [4.861, 2.137, 6.767], [2.404, 6.354, 6.508], [0.125, 1.775, 7.76], [9.574, 9.386, 10.739], [1.341, 10.381, 6.214], [5.27, 7.155, 8.384], [6.27, 3.005, 6.779], [5.158, 4.375, 8.628], [3.275, 3.758, 10.451], [1.94, 1.291, 11.343], [1.583, -0.062, 14.673], [3.773, 2.955, 5.86], [7.704, 4.504, 8.663], [9.264, -0.059, 13.203], [1.519, 2.332, 15.668], [3.962, 6.274, 6.139], [1.108, 8.76, 8.249], [1.048, 0.084, 11.882], [6.443, 4.4, 7.632], [5.823, 9.786, 6.683], [7.312, 9.922, 6.094], [7.445, 0.408, 10.424], [1.628, 7.661, 5.913], [6.873, 7.12, 14.419], [5.881, 5.892, 12.175], [0.986, 2.712, 8.74], [5.941, 8.342, 9.24], [6.418, 5.698, 6.64], [5.719, 9.681, 8.311], [2.584, 4.942, 13.403], [0.42, 8.287, 12.903], [4.353, 1.982, 8.318], [0.433, 1.247, 6.257], [5.031, 0.62, 6.209], [8.786, 10.09, 6.646], [10.261, 9.614, 12.217], [5.088, 8.562, 10.586], [2.54, 7.858, 10.353], [1.553, 7.498, 9.15], [9.752, 8.802, 6.383], [9.444, 0.815, 5.795], [1.853, 4.984, 5.818], [2.628, 3.93, 12.064], [0.142, 5.196, 10.343], [4.548, 1.617, 12.629], [3.533, 0.938, 11.523], [1.603, 2.604, 12.261], [6.878, 1.793, 10.984], [5.561, 2.469, 10.387], [0.121, 3.906, 9.388], [8.699, 10.322, 8.262], [7.519, 8.342, 9.575], [6.601, 5.326, 10.855], [5.897, 4.868, 13.388], [0.287, 6.65, 9.661], [1.59, 1.669, 9.816], [2.088, 3.343, 7.752], [1.243, 5.032, 11.51], [8.36, 9.746, 9.741], [4.45, 3.176, 9.458], [7.984, 2.963, 10.879], [6.227, 1.425, 12.457], [5.295, 6.881, 6.783], [1.117, 7.147, 20.71], [7.919, 0.195, 24.375], [7.591, 8.945, 22.562], [7.626, 3.784, 18.352], [4.514, 3.585, 17.738], [9.089, 7.547, 20.228], [10.36, 0.2, 24.324], [5.062, 8.952, 22.366], [8.421, 5.054, 19.567], [10.289, 1.979, 20.151], [1.228, 3.695, 22.851], [2.668, 3.694, 24.377], [5.109, 7.2, 24.324], [9.064, 5.445, 23.951], [5.812, 4.953, 18.413], [7.919, 3.695, 24.38], [2.341, 1.945, 22.563], [5.212, 1.739, 20.248], [2.564, 6.818, 18.54], [9.069, 9.999, 19.448], [3.168, 1.168, 15.553], [1.615, 8.925, 18.795], [2.669, 0.194, 24.377], [6.786, 8.854, 18.218], [3.832, 9.192, 15.363], [0.932, 0.269, 20.697], [7.591, 1.946, 22.564], [3.813, 5.444, 23.952], [3.814, 8.944, 23.951], [6.478, 3.697, 22.852], [6.586, 0.171, 20.622], [5.423, 5.535, 20.298], [7.433, 8.822, 20.073], [2.341, 8.945, 22.562], [3.707, 2.805, 19.295], [6.388, 7.202, 20.716], [4.048, 7.802, 17.704], [4.219, 2.913, 15.862], [8.612, 2.184, 19.152], [3.587, 5.978, 19.921], [3.833, 0.329, 20.236], [9.246, 3.8, 17.08], [2.372, 0.362, 19.002], [1.228, 0.195, 22.852], [9.065, 1.946, 23.952], [10.36, 3.7, 24.321], [10.314, 1.952, 22.367], [6.038, 0.057, 16.324], [7.919, 7.195, 24.376], [1.229, 7.195, 22.849], [9.064, 8.945, 23.951], [2.668, 7.194, 24.375], [10.313, 8.954, 22.365], [10.312, 5.454, 22.366], [0.122, 8.888, 20.209], [8.172, 6.147, 14.63], [5.562, 6.765, 15.369], [5.463, 8.606, 16.58], [2.341, 5.444, 22.562], [10.177, 5.661, 20.198], [6.478, 7.195, 22.851], [4.468, 0.814, 14.008], [6.478, 0.195, 22.85], [0.73, 5.765, 18.457], [7.591, 5.444, 22.565], [10.36, 7.2, 24.322], [3.07, 5.03, 17.213], [3.814, 1.944, 23.953], [5.063, 1.951, 22.368], [5.109, 3.699, 24.324], [5.11, 0.197, 24.323], [5.062, 5.454, 22.367], [6.14, 3.649, 20.746], [8.505, 4.319, 15.314], [7.664, 0.5, 17.808], [0.646, 6.086, 13.58], [0.497, 3.769, 20.63], [6.118, 2.209, 18.363], [6.912, 4.046, 16.293], [4.287, 4.846, 14.774], [4.37, 6.313, 11.661], [10.298, 1.388, 14.634], [1.899, 7.205, 14.959], [0.975, 3.957, 17.077], [2.439, 8.8, 14.253], [8.61, 2.877, 14.196], [3.353, 0.543, 17.34], [1.005, 1.898, 18.593], [8.729, 0.71, 15.94], [10.468, 4.786, 15.141], [7.103, 8.629, 14.967], [6.58, 7.237, 12.804], [7.145, 0.266, 14.48], [4.025, 3.14, 12.798]]}, "run_times": ["melt and quench of 2 cells with the learned potential PET-MAD, 64 runs (166 atoms): 2,129 to 5,341 s each on 4 vCPUs (AMD EPYC, Intel Xeon).", "r²SCAN relaxation, 128 runs (166 atoms): 112 to 781 s each on 16 vCPUs (AMD EPYC, Intel Xeon).", "HSE06 single point, 4 runs (166 atoms): 390 to 720 s each on 16 vCPUs (AMD EPYC, Intel Xeon)."]}